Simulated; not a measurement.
{"material": "amorphous Si₂₉S₇₁", "nominal_atomic_percent": {"S": 71.0, "Si": 29.0}, "how_its_cells_were_made": "A learned potential (a NEP) cooled 6 melts of about 100 atoms (starting temperature 1200 K) at 0.7 K/ps, under 0.3 GPa, and another, PET-MAD, annealed them. VASP, in r²SCAN+rVV10 without spin, then relaxed each glass's atoms and volume at 0 K. The melts were cooled under a load, which was chosen to bring six trial glasses near their measured densities. So fast a quench leaves more disorder than a real glass has, and the composition may really crystallise or unmix.", "cell": "Number 1 of 6. One cell's values scatter about the glass's.", "atoms_in_the_cell": {"S": 71, "Si": 29}, "structure": {"method": "A learned potential's quench, last relaxed in r²SCAN+rVV10 by our DFT code.", "cubic_cell_side_angstrom": 14.262, "positions_angstrom": {"S": [[5.35, 4.52, 12.94], [0.15, 13.0, 1.59], [10.99, 10.26, 9.63], [10.32, 10.97, 2.49], [8.18, 0.77, 8.07], [2.19, 10.99, 9.27], [10.9, 10.64, 6.06], [4.82, 7.57, 5.76], [6.7, 6.03, 1.49], [14.19, 10.4, 13.42], [8.66, 5.8, 4.44], [13.93, 11.81, 3.21], [4.02, 12.4, 13.22], [7.04, 2.53, 1.21], [10.62, 2.0, 9.86], [4.11, 9.21, 0.15], [3.7, 12.37, 6.54], [3.78, 2.41, 1.02], [6.66, 6.75, 8.71], [12.13, 2.17, 2.19], [2.7, 2.69, 6.07], [7.42, 7.33, 12.49], [5.41, 13.72, 1.92], [4.87, 9.52, 10.65], [8.09, 12.64, 4.64], [8.02, 9.19, 4.77], [10.16, 6.01, 10.33], [1.65, 9.13, 6.34], [4.96, 13.97, 6.17], [1.97, 1.27, 11.82], [9.3, 0.11, 1.91], [9.23, 13.11, 10.79], [1.58, 0.07, 8.59], [10.06, 4.67, 1.75], [9.51, 2.44, 4.54], [3.06, 6.25, 8.15], [7.17, 10.61, 14.17], [13.63, 1.74, 5.43], [10.71, 11.02, 13.02], [4.12, 7.8, 11.51], [12.66, 13.31, 0.57], [9.12, 4.23, 7.47], [2.35, 0.38, 3.81], [5.7, 4.26, 6.87], [2.83, 8.38, 13.0], [8.2, 11.27, 7.75], [1.64, 6.25, 4.86], [5.76, 0.99, 12.72], [7.58, 12.59, 13.79], [12.62, 4.42, 12.41], [10.97, 7.39, 13.12], [8.83, 4.5, 13.18], [3.71, 2.82, 9.59], [13.22, 8.6, 3.99], [3.44, 11.1, 0.49], [1.89, 4.82, 12.14], [13.28, 9.28, 0.67], [11.37, 13.75, 4.34], [12.83, 12.83, 11.3], [4.52, 13.62, 9.84], [12.1, 4.82, 4.6], [6.79, 10.33, 1.93], [7.28, 3.51, 10.03], [1.94, 9.11, 2.78], [5.53, 2.16, 4.18], [11.29, 13.34, 8.01], [3.9, 9.84, 8.9], [0.8, 3.5, 3.09], [9.61, 8.03, 1.8], [13.64, 6.93, 10.6], [0.3, 3.59, 9.58]], "Si": [[8.85, 2.63, 8.87], [10.94, 11.85, 11.07], [10.6, 1.14, 3.24], [3.01, 0.84, 10.0], [1.0, 8.24, 4.49], [9.3, 6.37, 12.25], [2.77, 7.32, 6.33], [13.12, 3.1, 3.85], [8.67, 6.18, 2.33], [3.03, 12.8, 8.53], [10.34, 11.4, 7.96], [8.64, 9.66, 2.76], [14.21, 9.81, 2.52], [3.85, 1.18, 5.08], [5.49, 2.68, 14.03], [9.87, 0.11, 9.19], [5.39, 1.57, 2.16], [5.06, 6.22, 7.38], [14.25, 4.96, 11.17], [9.73, 12.84, 3.32], [5.65, 13.54, 14.04], [10.14, 4.36, 3.85], [11.89, 6.25, 11.59], [2.0, 3.16, 10.81], [7.07, 5.57, 13.68], [7.21, 4.73, 8.29], [1.3, 2.07, 4.61], [8.79, 10.94, 5.73], [12.66, 11.88, 13.22]]}}, "density": {"method": "The volume that VASP's r²SCAN+rVV10 gave after the learned potential's quench.", "known_error": "It was about 4% under the measured density in 32 chalcogenide glasses and films.", "g_per_cm3": 1.77}, "thermal_conductivity": {"method": "Calculated by the harmonic theory of Allen and Feldman, in r²SCAN+rVV10 without spin, by our plane-wave PAW DFT code. That relaxed the cell's atoms again at its volume, to 0.003 eV/Å, and found its force constants by perturbation theory, at 300 eV and Γ. They were interpolated to 4×4×4 wavevectors, with the long-ranged forces of the Born charges. A mode's diffusivity sums its couplings to the others by the heat flux, and we gave that sum's delta function a Gaussian's standard deviation of 0.77 meV, which is four spacings of the lower half of the modes. The modes have Bose–Einstein statistics, and the structure is frozen at every temperature. Anharmonicity, the long free paths of sound waves, any electrons' heat and a film's interfaces are left out.", "known_error": "It usually reads low, and it failed its check on changes. For about 35 chalcogenide glasses and films at room temperature, it gave a median of about 0.75 of the measured value, and 0.6 to 1.15 for eight in ten. Most bulk selenides read about 0.7, as did Ge₂Sb₂Te₅, the best-measured film, while one laboratory's films and two Te-rich glasses mostly read high. It followed the changes among bulk Ge–Ga–Se glasses, but among like tellurides it did worse than assuming none. Other temperatures are unchecked, and many such glasses soften or crystallise below 600 K.", "cautions": ["Some of these results are doubtful; see the notes after them."], "at_300_k_w_per_m_k": 0.253, "along_x_y_and_z_at_300_k_w_per_m_k": [0.235, 0.28, 0.243], "by_temperature_w_per_m_k": {"100 K": 0.176, "150 K": 0.208, "200 K": 0.229, "250 K": 0.243, "300 K": 0.253, "400 K": 0.264, "500 K": 0.27, "600 K": 0.274}, "notes_on_the_results": {"cautions": ["In this cell, some interpolated modes away from Γ are imaginary, and are left out."]}}, "dielectric_response": {"method": "Perturbation theory in r²SCAN+rVV10 by our DFT code, on one shifted k-point, with the ions' part from the harmonic modes at Γ. One soft mode can dominate that part in a cell.", "known_error": "These weren't checked against measurements, and defect levels in a quenched cell's gap can inflate them. In 99 chalcogenide cells the electronic constant was a median 6% above that of a method in VASP, and the static one 9%.", "electronic_dielectric_constant": 3.45, "static_dielectric_constant": 4.33, "mean_born_charges_e": {"S": -0.94, "Si": 2.3}}, "run_times": ["r²SCAN+rVV10 relaxation, perturbation theory with a field and Allen–Feldman sums in our DFT code (100 atoms): 465 s on 16 vCPUs (AMD EPYC)."]}